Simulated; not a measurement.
{"material": "amorphous SiO₂/largely crystalline HfO₂ with an oxide layer of 75% Ta and 25% Ca", "family": "dipole layers between amorphous silica and largely crystalline hafnia", "design": {"dopant": "Ca", "codopant": "Ta", "share": 75}, "added_cations_1e14_per_cm2": {"Ca": 1.81, "Ta": 5.44}, "method": "Learned potentials made this structure. NEP89 quenched the two films, and PET-MAD relaxed them, and then, with every mass set to 25 u, melted the middle of the stack at 5000 K, held it at 3200 K for 4.5 ps, cooled it to 1400 K in 9 ps and then to 100 K, and relaxed it. r²SCAN at 500 eV (PAW, Γ point, dipole correction) then relaxed it for up to 12 steps, towards 0.12 eV/Å. Atoms tagged 0 stayed where the potentials put them, and those tagged 2 moved as one body. The undoped stacks' and crystalline oxides' values were calculated beforehand in the DFT code, with the same PAW files. A threshold shift is the vacuum step of a blank, which is the same stack with a layer of HfO₂, less this stack's.", "check_against_measurements": "This method missed its check: for six elements, differences between mean shifts were 0.32 V off, where 0.25 was allowed and predicting no change gives 0.44. That supports a large change's direction, and not its size. The other quantities are unchecked. No measured shift was compared for Ca.", "limits": "There is no silicon channel, gate metal or fixed charge, and the layer was put at the interface by hand. The potentials have no explicit long-range electrostatics. PET-MAD's energies favour large dipoles more than r²SCAN's do, so it probably exaggerates differences between layers. The slab's free faces can set its gap. The melt's height is fixed by an assumed volume for each oxide, which the added thickness mostly repeats.", "note": "This is one small glass. Its step scatters from glass to glass by 0.6 to 1.2 V, depending on the layer, so only the mean of many is a prediction. A state's shares are as the DFT code divides it among the atoms, and another division would give other shares.", "zero_of_the_shifts": "The blank only adds HfO₂ to HfO₂, which should shift nothing, yet its vacuum step lies 0.26 ± 0.05 V from that of the stack with no layer, for an unknown cause. So the zero of these shifts is unsure by about that much, and those from the blank were mostly more negative than the measured ones.", "threshold_shift_of_all_cells_V": {"mean": -0.268, "standard_error": 0.07, "cells": 128, "mean_from_the_stack_with_no_layer": -0.003}, "r2SCAN": {"vacuum_step_hafnia_less_silica_eV": -2.436, "slab_gap_eV": 3.772, "highest_filled_state_shares": {"O": 0.95, "Si": 0.03, "Hf": 0.0, "Ca": 0.0, "Ta": 0.01}, "lowest_empty_state_shares": {"O": 0.39, "Si": 0.0, "Hf": 0.6, "Ca": 0.0, "Ta": 0.01}, "threshold_shift_V": 0.508, "largest_force_left_eV_per_angstrom": 0.106, "dopants": {"Ca": {"effective_coordination_number": 4.72, "oxygen_bond_angstrom": 2.407, "share_of_its_oxygens_on_Si": 0.33, "share_of_its_oxygens_on_Hf": 0.56}, "Ta": {"effective_coordination_number": 4.78, "oxygen_bond_angstrom": 1.921, "share_of_its_oxygens_on_Si": 0.2, "share_of_its_oxygens_on_Hf": 0.6}}, "Si_O_Si_bridges": 44, "oxygens_on_one_Si": 9, "O_O_bonds": 0}, "structure_from_the_learned_potentials": {"cell_angstrom": [10.5, 10.5, 29.0], "elements": "O O O O Si O O Si Si Si O O Si O O O O Si Si O O O O O Si Si O Si O O O O O Si Si Si O Si Si Si Si O O O O O O Si O O O O O O O O O O Si Si Si O O Si O O Si O O O Si O O O O O Hf O O Hf O O O O Hf O O O O O O O Hf O Hf O Hf O O Hf O O Hf Hf Hf Hf O Hf Hf O O Hf O O Hf O O O O O O Hf Hf O Hf O O O O O Hf Hf Hf O O Hf O Hf O O Hf O O O O O O Ca O O Ta Ta O O O Ta Ta O O Ta Ta O O O O O O O Ca", "tags": "1011010000011000100100010110010101111111100011011001010111101110100100012111122221221221111122111222111211122112121221212111211212122222122112221111111111111111111111111", "positions_angstrom": [[1.803, 6.71, 10.342], [8.428, 9.501, 7.168], [1.266, 2.586, 9.348], [4.221, 6.535, 12.312], [6.46, 1.243, 5.692], [8.294, 6.637, 11.183], [7.334, 5.438, 5.409], [0.918, 10.482, 6.206], [5.293, 10.36, 7.936], [8.407, 6.592, 5.867], [3.147, 2.494, 5.775], [8.955, 4.477, 12.395], [7.42, 8.004, 10.837], [2.041, 4.934, 5.745], [6.105, 4.55, 7.658], [6.341, 0.931, 7.284], [5.185, 10.314, 9.532], [0.314, 2.493, 8.019], [7.405, 8.448, 7.864], [1.552, 9.285, 10.035], [0.814, 1.424, 6.928], [8.409, 8.034, 5.037], [5.873, 8.886, 7.475], [4.454, 5.17, 9.865], [0.693, 5.272, 6.613], [4.993, 9.604, 10.972], [5.963, 5.016, 12.148], [3.574, 0.929, 5.82], [9.287, 2.164, 8.412], [5.458, 2.853, 9.566], [3.861, 0.274, 7.296], [4.607, 0.326, 11.973], [2.281, 0.068, 5.308], [0.369, 9.238, 8.941], [2.211, 8.148, 10.994], [5.056, 5.598, 13.411], [6.03, 6.278, 14.509], [0.549, 6.426, 9.341], [9.132, 1.262, 9.748], [8.738, 5.128, 10.9], [3.19, 0.878, 12.505], [7.872, 6.982, 7.359], [10.147, 10.115, 5.257], [5.003, 0.852, 5.022], [6.308, 8.989, 11.682], [10.185, 7.786, 9.134], [0.218, 3.897, 7.278], [6.827, 2.734, 10.449], [2.064, 1.162, 11.391], [9.927, 5.966, 5.842], [1.153, 6.205, 7.84], [6.095, 7.041, 10.289], [7.592, 0.254, 5.031], [1.675, 8.128, 12.53], [3.555, 4.084, 7.786], [7.566, 1.325, 10.036], [3.765, 8.57, 10.89], [7.738, 4.072, 10.136], [1.066, 2.381, 10.959], [6.264, 4.364, 6.027], [5.174, 5.998, 11.041], [9.856, 10.393, 9.398], [10.097, 5.254, 9.964], [4.898, 4.13, 8.699], [9.956, 1.958, 11.037], [6.743, 2.852, 5.577], [3.355, 4.049, 6.16], [1.415, 3.54, 12.034], [0.94, 9.397, 7.41], [4.732, 4.597, 5.471], [8.635, 9.6, 5.559], [7.662, 8.7, 9.403], [4.513, 9.641, 22.163], [2.014, 9.692, 15.986], [8.168, 9.71, 18.265], [9.828, 3.176, 14.506], [2.362, 3.647, 13.812], [7.282, 0.894, 23.922], [1.984, 9.639, 21.957], [0.742, 2.641, 23.545], [7.282, 7.897, 23.934], [10.199, 7.419, 16.342], [7.282, 4.39, 23.929], [4.838, 4.395, 23.971], [9.586, 0.674, 18.59], [4.838, 7.889, 23.974], [4.517, 2.643, 22.158], [8.43, 7.961, 20.263], [8.352, 0.814, 20.348], [5.994, 4.287, 19.547], [3.165, 4.484, 20.273], [2.619, 7.904, 20.251], [5.987, 2.642, 23.551], [9.76, 9.64, 22.166], [3.082, 8.341, 16.9], [8.598, 2.639, 18.507], [7.128, 2.689, 19.882], [4.84, 0.894, 23.974], [7.233, 6.15, 21.974], [5.985, 9.641, 23.555], [2.526, 6.486, 17.749], [2.05, 7.294, 15.311], [9.682, 4.448, 18.787], [0.737, 6.142, 23.547], [1.983, 2.781, 19.764], [1.845, 9.807, 19.869], [0.635, 4.387, 20.212], [3.399, 7.891, 22.442], [5.981, 6.142, 23.555], [8.23, 5.965, 18.5], [3.286, 9.82, 18.354], [8.646, 7.893, 22.456], [6.835, 9.877, 14.409], [7.232, 9.643, 21.97], [9.136, 7.813, 18.082], [4.516, 6.143, 22.155], [10.094, 4.395, 23.976], [4.0, 4.664, 14.155], [2.035, 7.895, 23.921], [8.38, 4.351, 20.422], [9.762, 6.145, 22.162], [1.947, 6.015, 19.837], [7.023, 9.468, 19.901], [3.154, 0.919, 20.33], [3.402, 4.393, 22.439], [0.894, 3.354, 17.978], [10.097, 1.257, 16.743], [1.988, 2.644, 21.957], [5.897, 7.839, 19.644], [2.035, 4.388, 23.914], [6.854, 6.059, 19.906], [3.404, 0.892, 22.44], [8.65, 4.394, 22.454], [10.095, 0.893, 23.974], [9.764, 2.645, 22.162], [0.74, 9.639, 23.546], [0.21, 9.284, 18.748], [8.652, 0.893, 22.451], [2.035, 0.889, 23.91], [1.4, 4.753, 15.288], [6.52, 8.092, 15.288], [1.986, 6.148, 21.961], [10.093, 7.89, 23.978], [7.237, 2.647, 21.968], [3.39, 2.517, 18.293], [8.671, 8.978, 11.672], [8.241, 7.724, 14.12], [8.37, 5.498, 14.836], [7.602, 7.674, 16.797], [5.923, 0.925, 19.388], [0.319, 2.861, 16.093], [8.348, 2.792, 13.242], [10.286, 9.523, 14.186], [6.786, 2.535, 12.055], [8.592, 0.944, 13.354], [8.512, 9.484, 13.416], [1.531, 8.961, 14.282], [1.827, 2.274, 15.213], [2.654, 10.293, 13.568], [4.354, 0.969, 18.243], [0.961, 6.078, 16.57], [0.694, 1.122, 19.723], [7.194, 3.281, 14.56], [0.249, 6.313, 18.598], [5.054, 1.009, 16.599], [9.84, 4.741, 16.65], [3.672, 2.182, 13.314], [4.75, 8.452, 16.083], [5.663, 1.429, 14.385]]}, "structure_after_r2SCAN": {"cell_angstrom": [10.5, 10.5, 29.0], "elements": "O O O O Si O O Si Si Si O O Si O O O O Si Si O O O O O Si Si O Si O O O O O Si Si Si O Si Si Si Si O O O O O O Si O O O O O O O O O O Si Si Si O O Si O O Si O O O Si O O O O O Hf O O Hf O O O O Hf O O O O O O O Hf O Hf O Hf O O Hf O O Hf Hf Hf Hf O Hf Hf O O Hf O O Hf O O O O O O Hf Hf O Hf O O O O O Hf Hf Hf O O Hf O Hf O O Hf O O O O O O Ca O O Ta Ta O O O Ta Ta O O Ta Ta O O O O O O O Ca", "tags": "1011010000011000100100010110010101111111100011011001010111101110100100012111122221221221111122111222111211122112121221212111211212122222122112221111111111111111111111111", "positions_angstrom": [[1.832, 6.727, 10.318], [8.428, 9.501, 7.168], [1.231, 2.64, 9.361], [3.938, 6.406, 12.312], [6.46, 1.243, 5.692], [8.174, 6.562, 11.032], [7.334, 5.438, 5.409], [0.918, 10.482, 6.206], [5.293, 10.36, 7.936], [8.407, 6.592, 5.867], [3.147, 2.494, 5.775], [8.819, 4.462, 12.302], [7.369, 7.994, 10.841], [2.041, 4.934, 5.745], [6.105, 4.55, 7.658], [6.341, 0.931, 7.284], [5.13, 10.288, 9.546], [0.314, 2.493, 8.019], [7.405, 8.448, 7.864], [1.587, 9.288, 10.002], [0.814, 1.424, 6.928], [8.409, 8.034, 5.037], [5.873, 8.886, 7.475], [4.537, 5.116, 9.931], [0.693, 5.272, 6.613], [4.933, 9.702, 11.04], [5.894, 5.143, 12.367], [3.574, 0.929, 5.82], [9.287, 2.164, 8.412], [5.42, 2.782, 9.457], [3.861, 0.274, 7.296], [4.499, 0.438, 12.015], [2.281, 0.068, 5.308], [0.377, 9.233, 8.936], [2.166, 8.163, 11.023], [4.774, 5.616, 13.511], [5.613, 6.382, 14.652], [0.562, 6.425, 9.338], [9.116, 1.241, 9.725], [8.699, 5.087, 10.786], [3.028, 0.894, 12.519], [7.872, 6.982, 7.359], [10.147, 10.115, 5.257], [5.003, 0.852, 5.022], [6.336, 9.173, 11.732], [10.189, 7.783, 9.152], [0.218, 3.897, 7.278], [6.791, 2.7, 10.318], [1.985, 1.2, 11.343], [9.927, 5.966, 5.842], [1.153, 6.205, 7.84], [5.913, 7.17, 10.511], [7.592, 0.254, 5.031], [1.434, 8.117, 12.483], [3.555, 4.084, 7.786], [7.542, 1.281, 10.001], [3.712, 8.646, 11.12], [7.708, 4.034, 10.008], [0.983, 2.414, 10.957], [6.264, 4.364, 6.027], [5.084, 5.99, 11.162], [9.847, 10.369, 9.411], [10.109, 5.239, 9.948], [4.898, 4.13, 8.699], [9.888, 1.96, 11.023], [6.743, 2.852, 5.577], [3.355, 4.049, 6.16], [1.274, 3.552, 12.073], [0.94, 9.397, 7.41], [4.732, 4.597, 5.471], [8.635, 9.6, 5.559], [7.586, 8.676, 9.407], [3.906, 9.952, 22.127], [1.56, 9.847, 15.872], [7.675, 10.017, 18.268], [9.625, 3.195, 14.401], [2.095, 3.674, 13.898], [6.675, 1.206, 23.886], [1.377, 9.951, 21.92], [0.135, 2.953, 23.509], [6.674, 8.209, 23.898], [9.772, 7.644, 16.313], [6.674, 4.702, 23.893], [4.231, 4.707, 23.935], [9.044, 0.988, 18.587], [4.231, 8.201, 23.938], [3.91, 2.955, 22.122], [7.866, 8.24, 20.243], [7.792, 1.134, 20.327], [5.463, 4.618, 19.475], [2.604, 4.778, 20.25], [2.07, 8.199, 20.233], [5.38, 2.953, 23.515], [9.153, 9.952, 22.13], [2.612, 8.566, 16.858], [8.045, 2.933, 18.475], [6.561, 3.012, 19.839], [4.233, 1.205, 23.938], [6.626, 6.462, 21.937], [5.378, 9.952, 23.518], [2.032, 6.715, 17.746], [1.624, 7.424, 15.279], [9.139, 4.732, 18.729], [0.129, 6.453, 23.511], [1.448, 3.078, 19.722], [1.314, 10.097, 19.821], [0.067, 4.673, 20.187], [2.792, 8.203, 22.406], [5.374, 6.454, 23.518], [7.732, 6.266, 18.434], [2.744, 10.085, 18.299], [8.039, 8.205, 22.42], [6.456, 10.03, 14.378], [6.624, 9.954, 21.933], [8.685, 8.105, 18.018], [3.909, 6.455, 22.118], [9.487, 4.707, 23.94], [3.776, 4.611, 14.238], [1.428, 8.206, 23.884], [7.826, 4.666, 20.377], [9.155, 6.457, 22.125], [1.393, 6.303, 19.798], [6.492, 9.769, 19.849], [2.609, 1.214, 20.29], [2.795, 4.704, 22.403], [0.411, 3.684, 17.974], [9.636, 1.53, 16.767], [1.381, 2.956, 21.92], [5.364, 8.15, 19.568], [1.428, 4.7, 23.878], [6.341, 6.381, 19.833], [2.796, 1.203, 22.404], [8.042, 4.705, 22.418], [9.488, 1.205, 23.938], [9.157, 2.957, 22.126], [0.133, 9.951, 23.51], [-0.308, 9.567, 18.731], [8.045, 1.204, 22.415], [1.428, 1.201, 23.874], [1.046, 4.899, 15.288], [6.077, 8.282, 15.26], [1.378, 6.46, 21.925], [9.486, 8.201, 23.942], [6.63, 2.959, 21.932], [2.877, 2.803, 18.26], [8.633, 8.839, 11.654], [7.746, 7.806, 14.05], [7.923, 5.596, 14.549], [7.148, 8.066, 16.794], [5.368, 1.228, 19.392], [-0.04, 3.069, 16.081], [8.137, 2.812, 13.148], [9.891, 9.528, 14.04], [6.629, 2.625, 11.917], [8.33, 0.958, 13.193], [8.093, 9.527, 13.267], [1.153, 9.033, 14.169], [1.543, 2.418, 15.396], [2.411, 10.273, 13.485], [3.814, 1.238, 18.23], [0.504, 6.264, 16.527], [0.16, 1.418, 19.703], [6.981, 3.325, 14.463], [-0.267, 6.57, 18.549], [4.612, 1.245, 16.633], [9.378, 4.952, 16.54], [3.379, 2.173, 13.431], [4.278, 8.642, 16.031], [5.382, 1.579, 14.484]]}, "run_times": ["melt and quench of 2 cells with the learned potential PET-MAD, 64 runs (169 atoms): 2,121 to 4,996 s each on 4 vCPUs (AMD EPYC, Intel Xeon).", "r²SCAN relaxation, 128 runs (169 atoms): 104 to 1,045 s each on 16 vCPUs (AMD EPYC, Intel Xeon).", "HSE06 single point, 4 runs (169 atoms): 406 to 755 s each on 16 vCPUs (AMD EPYC)."]}